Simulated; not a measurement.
{"formula": "Ca2Ni3ZnSi4", "space_group": "P-4m2", "property": "electric field gradients and quadrupole couplings", "method": {"name": "r²SCAN", "program": "our DFT code", "known_error": "In our tests on 74 crystals, 83 quadrupole couplings of various elements lay typically 10% from the measured ones, and within 25% four times in five, though small ones can be far off."}, "notes": ["The gradients are for atoms at rest. Vzz is the tensor's principal value of largest size. A coupling is the size of eQVzz/h, for the isotope's tabulated quadrupole moment Q (Stone, IAEA, INDC(NDS)-0833, 2021). A site's number counts its element's sites in the structure's order."], "caution": "Some of these results are doubtful; see the notes after them.", "values": {"sites": {"Ca": {"Vzz_1e21_V_per_m2": 1.41, "asymmetry": 0.4, "isotope": "43Ca", "quadrupole_coupling_size_MHz": 1.39, "highest_NQR_line_MHz": 0.293}, "Ni1": {"Vzz_1e21_V_per_m2": -0.42, "asymmetry": 0.0, "isotope": "61Ni", "quadrupole_coupling_size_MHz": 1.64, "highest_NQR_line_MHz": 0.819}, "Ni2": {"Vzz_1e21_V_per_m2": -1.02, "asymmetry": 0.13, "isotope": "61Ni", "quadrupole_coupling_size_MHz": 3.99, "highest_NQR_line_MHz": 2.0}, "Zn": {"Vzz_1e21_V_per_m2": -0.62, "asymmetry": 0.0, "Vzz_axis": "along c", "isotope": "67Zn", "quadrupole_coupling_size_MHz": 1.82, "highest_NQR_line_MHz": 0.546}, "Si1": {"Vzz_1e21_V_per_m2": -2.7, "asymmetry": 0.0}, "Si2": {"Vzz_1e21_V_per_m2": -2.72, "asymmetry": 0.0}, "Si3": {"Vzz_1e21_V_per_m2": 0.39, "asymmetry": 0.08}}}, "structure": {"cell": {"a": 3.981, "c": 9.739}, "sites": [["Ca", "2g", 0, 0.5, 0.254], ["Ni", "1a", 0, 0, 0], ["Ni", "2g", 0, 0.5, 0.6208], ["Zn", "1b", 0.5, 0.5, 0], ["Si", "1c", 0.5, 0.5, 0.5], ["Si", "1d", 0, 0, 0.5], ["Si", "2g", 0, 0.5, 0.8586]], "relaxed_in": "r²SCAN", "starting_structure": "a calculated one from the Alexandria database"}, "ground_state": {"method": "r²SCAN", "program": "our DFT code", "energy_above_hull_meV_per_atom": 26, "magnetic_order": "none"}, "notes_on_the_results": {"notes": ["The gradient at Ni1 and Ni2 is less sure than the known error says. In our repeats of gradients over 0.3 × 10²¹ V/m² that passed our other checks, our DFT code's and VASP's sizes differed by over a quarter at 17 of 48 sites of Ni and 12 of 44 of Ir, against 4% of all others.", "At Ca, Ni1, Ni2, Si1, Si2 and Si3, a coarser mesh of k-points may change the gradient by up to a quarter, or by 0.04 × 10²¹ V/m² where it is small."]}, "run_times": {"this_property": ["Our DFT code, r²SCAN single point with electric field gradients, 2 runs (10 atoms): 17 s (1,280 k-points) and 24 s (2,560 k-points) on 16 vCPUs (AMD EPYC)."]}}